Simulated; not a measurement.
{"formula": "Ge4Te3Se", "space_group": "R3m", "property": "self-trapping of a carrier as a small polaron", "of": {"carrier": "electron"}, "method": {"name": "r²SCAN+rVV10 supercell at one k-point, searched from several distortions in PBEsol, with the carrier's self-interaction avoided by taking its energy from an orbital of the distorted, neutral cell and its forces from a run with a twentieth of it, and corrected for the cell's size", "program": "VASP 6.6.1, with our DFT code for the permittivities, and pydefect 0.10.1 for the correction", "known_error": "In 34 cases in oxides and halides, of which only three were free holes, it agreed with measurement on whether a carrier traps itself."}, "notes": ["The values leave out spin–orbit coupling.", "The remaining notes are on the crystal's structure and ground state.", "The ground state's two gaps alone don't show whether spin–orbit coupling has inverted the bands."], "caution": "Some of these results are doubtful; see the notes after them.", "structure": {"cell": {"a": 8.236, "c": 10.785}, "sites": [["Ge", "3a", 0, 0, 0], ["Ge", "9b", 0.1575, 0.8425, 0.3335], ["Te", "9b", 0.1664, 0.8336, 0.802], ["Se", "3a", 0, 0, 0.4559]], "relaxed_in": "r²SCAN+rVV10", "starting_structure": "an ordered model of a disordered alloy, made by putting other elements into a structure from the Materials Project or the Crystallography Open Database and relaxing it with the learned potential PET-OMat"}, "values": {"trapping_energy_eV": null}, "ground_state": {"method": "r²SCAN+rVV10", "program": "our DFT code", "energy_above_hull_meV_per_atom": 47, "magnetic_order": "none"}, "notes_on_the_results": {"notes": ["The supercell has 48 atoms, and its images lie 10.2 Å apart. In that cell, at one mean-value k-point, away from Γ, VASP relaxed four starting distortions with PBEsol. In r²SCAN+rVV10, at that k-point, the undistorted cell's lowest empty orbital is 71% on Ge, 21% on Te and 7% on Se, counting only what lies within spheres about the atoms, which would miss much of it if it is s-like. The electron's level is the energy of the lowest empty orbital of the distorted, neutral cell.", "Self-trapping energy: not settled, since from one starting structure its level reached the other band edge, which a semilocal gap puts too near, and the method can't follow it there.", "No starting structure that finished left the electron localised.", "The remaining notes are on the crystal's structure and ground state.", "In r²SCAN+rVV10, a gap as narrow as this crystal's is often half the real one, or less."]}, "run_times": {"this_property": ["Our DFT code, r²SCAN single point, 2 runs (8 atoms): 6 s (54 k-points) and 7 s (196 k-points) on 4 vCPUs (AMD EPYC).", "Our DFT code, r²SCAN single point with band energies, 3 runs (8 atoms, 108 k-points): from 9 s (bands at 28 k-points) to 20 s (bands at 101 k-points) on 4 vCPUs (AMD EPYC), summing to 40 s.", "Our DFT code, r²SCAN DFPT permittivity and Born charges with their ground state (8 atoms, 50 k-points): 2.4 min on 4 vCPUs (AMD EPYC).", "Our DFT code, r²SCAN DFPT Γ-point phonons with their ground state (8 atoms, 50 k-points): 22 s on 16 vCPUs (AMD EPYC)."]}}